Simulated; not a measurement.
{"property": "local vibrational modes of a defect", "host": "bulk hexagonal BN", "formula": "BN", "defect": "a vacancy of N paired with an interstitial H", "symbol": "v_N–H_i", "charge": "-1", "space_group_of_the_host": "P6_3/mmc", "series": ["Local modes of an interstitial H paired with another defect, in bulk hexagonal BN", "Local modes of v_N–H_i in bulk hexagonal BN, by charge", "Local modes of v_N–H_i(-1) across hosts"], "method": "Every value is calculated by DFT, and not measured, in the plane-wave PAW program VASP 6.6.1, and is in the meta-GGA r²SCAN unless it's under another method's name. The cell has 96 sites, on the measured lattice (Wyckoff, Crystal Structures, volume 1, 1963), with one mean-value k-point, a cutoff of 500 eV and the PAW files B_GW, H_GW and N_GW_new. Its charge has a uniform background, and its forces no correction for that. Each run began with a rough one in PBEsol, from neutral atoms, whose mismatch in charge can set off a BRMIX warning there. The form and spin that it starts from were the lowest at this charge in HSE06, in a search of many sites, shapes and spins in our DFT code, on an earlier build, in which this charge is stable for some Fermi levels. That leaves out states whose carrier spreads into the host's bands. Such a search misses a lower form in about 4% of cases. r²SCAN relaxed that start, and moved the light atom (H#1) by ±0.02 Å along three axes. The other force constants began as the perfect supercell's in r²SCAN, with guessed springs for new bonds. Those that a local mode needs were then calculated, by further moves along it, until at least 95% of it lay along calculated moves. That analysis is by our own code. To compare methods, the screened hybrid HSE06 and the GGAs PBEsol and RPBE were each set to relax the defect in that cell, and to move it there along the highest of those modes, up to three (only the highest of a degenerate set), allowing for a small change in their shape. All keep that one lattice. Each method's own would change its values. A stretch's anharmonic levels solve Schrödinger's equation on r²SCAN's curve along that mode alone. That leaves out its coupling to bends, rotation and the neighbours' own motion, which matters most for H between two atoms or in a strong hydrogen bond. There is no dispersion term, spin–orbit coupling, temperature or zero-point expansion of the lattice.", "lab_check": "For modes of H, r²SCAN passed a check against 43 measured lines, mostly stretches, in Si, Ge, III–V and II–VI compounds and oxides. Taking the anharmonic fundamental where one is given, it was 3.3% off on average and 12% at worst, and its changes between defects in one host were 15% off, with the right sign in all 61 that were over 3%. Ten of those stretches have only a harmonic value, which was 5% too high on average. With the same anharmonic shifts, HSE06 was about 4% off (mostly too high), PBEsol 6% (mostly too low) and RPBE 3%. Over both H and heavier atoms, 45 isotope shifts were 4.6% off. Most of the measured lines were read in abstracts, reviews and tables, and no mode in a gap of the host's bands was among them.", "known_error": "In 95 defects in oxides, nitrides and other crystals with wide gaps, a cell of about twice this size changed local modes by 0.5% on average and 2.6% at most, but for one that relaxed otherwise. A 2×2×2 k-mesh changed those of about 120 defects by 0.2% on average and 3% at most. Harder PAW files at 950 eV changed 115 defects' modes by 0.5% on average and 7% at most. Moving every atom changed three defects' by at most 0.2%. A mode near a band's edge can count as local in one cell and not in another, and one can be missed if it's weakly localised, above all in a gap, or if it lies mostly on a displaced neighbour. Under 1,000 cm⁻¹ HSE06's values, which come from its forces, are now and then rough. ", "definitions": "A local mode here lies outside the perfect crystal's phonon bands (over 1% above their top, or in a gap and 2.5% clear of them), and has at least 30% of its kinetic energy on the light atoms and their neighbours. The defect's other atoms may have modes of their own, which are given apart, and only where they were calculated and lie over 2% above the bands. The point group is that of the atoms within about 3 Å of the defect, to 0.05 Å. Modes that it makes degenerate are given as one, at their mean, since the cell's shape and its k-points can split them, and can lower the point group too. Wavenumbers are harmonic unless they're called anharmonic, and are for each element's commonest isotope. Whether a mode shows in infrared absorption or Raman scattering isn't calculated. A light atom's force constants and own wavenumbers are with every other atom held, along its three principal axes, and aren't lines of a spectrum. Its quartiles are those of the wavenumbers among which its kinetic energy along that axis is shared once all atoms move. Inside the host's bands these are rough, since they rest mostly on the perfect crystal's force constants, and are no sharp lines. A small v is a vacancy.", "structure_in_r²SCAN": {"shape": "One H lies between the sites, with 1 B at 1.17 Å. A 3-fold site of N is empty, 1.55 Å from the H. Of the host's other atoms, these have drawn together: B–B from 2.50 to 1.89 Å.", "point_group": "C1, but within 0.15 Å of Cs", "atoms_Å": {"H#1": "0.000 0.000 0.000", "B#2": "-0.663 0.401 0.875", "B#3": "0.939 -1.579 1.427", "B#4": "1.894 0.052 1.417"}, "largest_force_left_eV/Å": 0.004}, "electrons_in_r²SCAN": {"net_spin_μB": 1, "moments_in_the_atoms'_spheres_μB": {"B#3": 0.17, "B#4": 0.16}, "least_gap_within_one_spin_at_the_k_point_eV": 1.4, "energies_of_other_net_spins_above_it_unrelaxed_eV": {"3 μB": 4.5}}, "top_of_the_host's_phonon_bands_in_r²SCAN": "1541 cm⁻¹, from the force constants of a perfect cell of 168 sites. Those lack the long-range field of the longest longitudinal optical waves, which may lie higher, or in a gap. Without that field a gap among the optical bands can also close, and a mode in it then isn't listed.", "local_modes": [{"r²SCAN_wavenumber_cm⁻¹": 2767, "degeneracy": 1, "lies": "80% above the host's phonon bands", "motion": "It mainly stretches B#2–H#1.", "shares_of_its_kinetic_energy": {"H#1": 0.92, "B#2": 0.08}, "moves_for_a_longest_of_1": {"H#1": "0.56 -0.34 -0.75", "B#2": "-0.05 0.03 0.06"}, "changes_of_bonds_with_those_moves": {"H#1–B#2": 1.09}, "direction_of_H#1's_move": "41° from the c axis", "isotopes_in_r²SCAN": [{"change": "D in place of H at H#1", "wavenumber_cm⁻¹": 2042, "shift_cm⁻¹": -724.9, "ratio_of_H's_to_D's": 1.355}, {"change": "¹⁰B in place of ¹¹B at B#2", "wavenumber_cm⁻¹": 2778, "shift_cm⁻¹": 11.1}], "anharmonic_in_r²SCAN": {"fundamental_cm⁻¹": 2675, "change_from_the_harmonic_%": -3.3, "first_overtone_cm⁻¹": 5259, "fundamental_with_D_cm⁻¹": 1992, "ratio_of_H's_to_D's": 1.343, "change_in_B#2–H#1_in_Å_and_energy_in_eV": ["-0.292 1.906", "-0.146 0.358", "0.000 0.000", "0.146 0.219", "0.292 0.703", "0.438 1.282"]}, "by_method_cm⁻¹": {"r²SCAN": 2767, "HSE06": 2777, "PBEsol": 2631, "RPBE": 2721, "r²SCAN on a shifted 2×2×2 k-mesh": 2767}, "methods'_range_as_%_of_their_mean": 5.4}], "light_atoms_in_r²SCAN": [{"atom": "H#1", "neighbours_Å": {"B#2": 1.168}, "principal_axes": [{"axis": "-0.57 0.34 0.75", "force_constant_eV/Å²": 26.3, "own_wavenumber_cm⁻¹": 2662, "quartiles_cm⁻¹": [2770, 2770, 2770]}, {"axis": "-0.51 -0.86 0.01", "force_constant_eV/Å²": 4.18, "own_wavenumber_cm⁻¹": 1062, "quartiles_cm⁻¹": [1060, 1100, 1120]}, {"axis": "0.65 -0.37 0.66", "force_constant_eV/Å²": 3.08, "own_wavenumber_cm⁻¹": 911, "quartiles_cm⁻¹": [790, 960, 990]}], "harmonic_zero_point_energy_saved_by_D_meV": 82}], "bonds_by_method_Å": {"H#1–B#2": {"r²SCAN": 1.168, "HSE06": 1.17, "PBEsol": 1.189, "RPBE": 1.175, "r²SCAN on a shifted 2×2×2 k-mesh": 1.169}}, "host_crystal": {"primitive_cell_Å": ["2.5040 0.0000 0.0000", "-1.2520 2.1685 0.0000", "0.0000 0.0000 6.6610"], "supercell_matrices": {"96 sites": [[3, 0, 1], [-3, 0, 1], [-2, -4, -1]]}}, "run_times": ["r²SCAN relaxation, force constants and local modes, in VASP, in the small cell (96 atoms): 2,328 s on 16 vCPUs (AMD EPYC).", "HSE06 relaxation and displacements, in VASP, in the small cell (96 atoms): 1,583 s on 32 vCPUs (AMD EPYC).", "PBEsol relaxation and displacements, in VASP, in the small cell (96 atoms): 642 s on 16 vCPUs (AMD EPYC).", "RPBE relaxation and displacements, in VASP, in the small cell (96 atoms): 692 s on 16 vCPUs (AMD EPYC).", "r²SCAN relaxation and displacements, in VASP, in the small cell, on a 2×2×2 k-mesh (96 atoms): 2,363 s on 16 vCPUs (Intel Xeon).", "r²SCAN single point at another spin, in VASP, in the small cell (96 atoms): 145 s on 16 vCPUs (Intel Xeon)."]}